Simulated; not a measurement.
{"formula": "Ba2CePtO6", "space_group": "Fm-3m", "property": "surface energy and band edges", "of": {"face": "(1 1 0)", "termination": "2 O, with Ba2CePtO2 at 1.56 Å beneath it as cut"}, "method": {"name": "r²SCAN on a slab, with HSE06 for the band edges that are marked so", "program": "dft", "known_error": "In our tests on ten faces, ionisation energies were on average 0.4 eV off in HSE06 and 0.8 in r²SCAN, and up to 1.1 and 1.7 too low (MgO), and seven faces' affinities 0.3 and 0.4 eV off on average, and up to 0.9 and 1.2; the surface energy is untested."}, "notes": ["The band edges given are the crystal's own.", "The surface stress is rough: in our test on one face of a metal, it went from 0.8 to 1.9 N/m with the mesh and the thickness.", "The cut isn't flat, but goes round some atoms.", "The cut breaks 23.8 Ba–O (2.98 Å) and 7.9 Pt–O (2.01 Å) bonds per nm², for the two new faces together.", "The slab is bare and stoichiometric. A learned potential (PET-OMat) chose its cut and starting positions, from which r²SCAN relaxed it, with its middle held. A reconstruction may have been missed.", "The remaining notes are on the crystal's structure and ground state.", "In our tests on compounds of Rh, Ir, Pd, Pt or Au with oxygen or a halogen, the gap in r²SCAN was typically 30 to 50% narrower than HSE06's, which may itself be too wide.", "With spin–orbit coupling a gap in r²SCAN is usually too narrow, so it needn't be nearer the real one than the gap without."], "caution": "Some of these results are doubtful; see the notes after them.", "values": {"surface_energy_J_per_m2": 1.71, "ionisation_energy_eV": 5.85, "electron_affinity_eV": 4.22, "ionisation_energy_hse06_eV": 6.63, "electron_affinity_hse06_eV": 3.47, "work_function_eV": 5.51, "gap_at_face_eV": 0.0, "tensile_surface_stress_averaged_over_directions_N_per_m": -2.5, "outer_atoms_move_out_from_slab_middle_A": {"O": -0.24}}, "structure": {"cell": {"a": 8.437}, "sites": [["Ba", "8c", 0.25, 0.25, 0.25], ["Ce", "4a", 0, 0, 0], ["Pt", "4b", 0.5, 0.5, 0.5], ["O", "24e", 0.2615, 0, 0]], "relaxed_in": "r²SCAN", "starting_structure": "a measured one from the Crystallography Open Database", "slab": {"atoms": 60, "thickness_A": 17.9, "surface_cell": {"a": 5.97, "b": 8.44, "gamma": 90.0}}}, "ground_state": {"method": "r²SCAN", "program": "dft", "energy_above_hull_meV_per_atom": 0, "magnetic_order": "none"}, "notes_on_the_results": {"notes": ["The face has states of its own at the Fermi level. Moments or a larger reconstruction could open a gap and lower the energy.", "HSE06 was run on a mesh that is coarse for a slab with no gap, so its band edges are less sure.", "The surface stress isn't converged with thickness: a thinner slab gives -2.9 N/m.", "The values leave out spin–orbit coupling, which takes the crystal's gap from 1.63 to 1.38 eV, and can move both band edges."]}, "run_times": {"this_property": ["The learned potential PET-OMat, first guess at the structure, which DFT may not use (10 atoms): 12 s on 4 vCPUs (AMD EPYC).", "The learned potential PET-OMat, screening and relaxations of candidate slabs, 3 runs (at most 128 atoms): from 64 s (1 face) to 6.5 min (7 faces) on 16 vCPUs (AMD EPYC), summing to 8.9 min.", "r²SCAN single point, 8 runs (cell with vacuum): from 11 s (50 atoms, 25 k-points) to 80 s (40 atoms, 70 k-points) on 16 vCPUs, summing to 5.3 min.", "r²SCAN single point, 8 runs: from 14 s (10 atoms, 96 k-points) to 3.9 min (10 atoms, 1,540 k-points) on 4 vCPUs (Intel Xeon), summing to 9.6 min.", "r²SCAN relaxation in a fixed cell, 7 runs (cell with vacuum): from 15 s (40 atoms, 6 k-points, 8 steps) to 92 s (60 atoms, 35 k-points, 7 steps) on 16 vCPUs, summing to 5.2 min.", "r²SCAN single point with band energies, 2 runs (cell with vacuum): 45 s (50 atoms, 25 k-points, bands at 17 k-points) and 2.1 min (100 atoms, 15 k-points, bands at 18 k-points) on 16 vCPUs (Intel Xeon).", "r²SCAN single point with band energies (10 atoms, 4×4×4 k-mesh, bands at 1 k-point): 8 s on 4 vCPUs (Intel Xeon).", "HSE06 single point with band energies (10 atoms, 4×4×4 k-mesh, bands at 1 k-point): 27 s on 16 vCPUs (AMD EPYC).", "HSE06 single point, 3 runs (cell with vacuum): from 3.1 min (30 atoms, 9 k-points) to 18 min (60 atoms, 6 k-points) on 16 vCPUs, summing to 31 min.", "Together these used 15 vCPU-hours.", "These runs were for 3 cuts of its faces together."]}}